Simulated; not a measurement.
{"formula": "Rb2PaAt6", "space_group": "Fm-3m", "property": "refractive index and optical absorption", "method": {"name": "r²SCAN+rVV10 by independent particles, moved to HSE06's gap, without excitons, local fields, phonons or spin–orbit coupling", "program": "dft", "known_error": "We have no test on magnets, and in our tests on 54 other crystals with direct gaps over 1.2 eV, it missed the refractive index measured below the gap by 3% on average."}, "notes": ["Spin–orbit coupling, which is left out, splits a partly filled f shell, and may change the gap and this spectrum markedly.", "The onsets share the error of HSE06's gap. We have no test on such magnets, and in our tests on four magnetic dioxides of actinides HSE06 missed the measured gap by 0.3 eV on average.", "The remaining notes are on the crystal's structure and ground state.", "Nearly all the compounds of At from which the hull is built are copies of like elements' compounds, so a missing competing phase is likelier than usual.", "Few compounds of Pa have been made, so a missing competing phase is likelier than usual.", "Spin–orbit coupling, left out unless a result names it, is strong in At. In our r²SCAN tests it raised four astatides' formation energies by 0.2 eV per At atom, lowered KAtF₄'s by as much, and narrowed the astatides' gaps by up to 0.9 eV.", "A partly filled 5f shell has several states in r²SCAN, and a calculation can end in one that is up to 0.1 eV per atom above the lowest, with another gap and another ranking of the magnetic orders.", "With moments on an open 5f shell, the gap in r²SCAN+rVV10 was typically one to two thirds of HSE06's in our tests, both without spin–orbit coupling, which may narrow them.", "With spin–orbit coupling a gap in r²SCAN+rVV10 is usually too narrow, so it needn't be nearer the real one than the gap without.", "r²SCAN+rVV10 can choose the wrong magnetic order, or give one to a crystal that really has none."], "caution": "Some of these results are doubtful; see the notes after them.", "structure": {"cell": {"a": 12.08}, "sites": [["Rb", "8c", 0.25, 0.25, 0.25], ["Pa", "4a", 0, 0, 0], ["At", "24e", 0.2574, 0, 0]], "relaxed_in": "r²SCAN+rVV10", "starting_structure": "a guess, made by putting other elements into another crystal's structure, with its cell estimated from like compounds, by learned potentials and a fit to DFT's volumes"}, "values": {"refractive_index_at_long_wavelengths": 1.96, "electronic_permittivity": 3.82, "refractive_index_at_589_nm": 2.01, "abbe_number": 23, "onset_of_direct_absorption_at_1_per_μm_eV": 4.14, "onset_above_band_gap_eV": 1.01, "onset_of_direct_absorption_at_10_per_μm_eV": 4.76, "direct_absorption_at_589_nm_per_μm": 0, "efficiency_of_an_ideal_solar_cell_0.5_μm_thick_by_direct_absorption_percent": 0.1}, "ground_state": {"method": "r²SCAN+rVV10", "program": "dft", "energy_above_hull_meV_per_atom": 0, "magnetic_order": "antiferromagnetic"}, "notes_on_the_results": {"notes": ["Every transition is moved up by 2.06 eV, which makes the least direct gap 3.17 eV, as in HSE06. The band gap in HSE06 is 3.13 eV, and without phonons nothing is absorbed between the two.", "The transition across r²SCAN+rVV10's least direct gap is forbidden or nearly so: its Kane energy 2|p|²/m is under 0.01 eV. The first transition at that point whose mean Kane energy is 1 eV or more lies 2.58 eV higher.", "Direct absorption that is under 1 per μm, but can still matter in a thick piece, begins at the least direct gap of 3.17 eV.", "The polarisations' onsets lie close together: their spread, from where one reaches 1 per μm to where all do, is 0.04 eV.", "Up to 10 eV, the mean ε₂, smoothed by 0.1 eV, has peaks of 5.2 at 5.7 eV, 7.5 at 8.9 eV and 4.7 at 9.8 eV.", "Sunlight (AM1.5G) offers 1.3 mA/cm² above the band gap of 3.13 eV, of which a film 500 nm thick on a mirror, with no reflection at its front, absorbs 0.0. With only the radiative loss of a perfect absorber with that gap, a film's efficiency would be 0.1%. That is as uncertain as the absorption near the edge.", "The shift exceeds the gap that it corrects, so the strength of the absorption near the edge is uncertain. Where that absorption is strong, the index is uncertain too, even at long wavelengths. In a magnet one shift for all transitions is crude, and those within an ion's own shell, which colour many such crystals, are missing. With Pa and At, spin–orbit coupling could lower the edge by anything from almost nothing to about 1.2 eV, and no value from this spectrum is corrected for that. If p, d or f levels of Pa and At form a band edge, spin–orbit coupling mixes them, which can brighten a weak or forbidden transition, though not one that parity forbids. r²SCAN+rVV10 misplaces the f levels of Pa, so the transitions from or to them are unreliable.", "The order of its spins splits polarisations that the given structure makes alike, so the spread of the onsets is unsure, and the birefringence may owe something to that order.", "The remaining notes are on the crystal's structure and ground state.", "The ground state's moments on protactinium are the spins alone, without the orbital moments that spin–orbit coupling brings. The real moments on protactinium, and their order, may be quite different, or they may vanish.", "The spins lie 8.5 Å or more apart and hardly couple, so they would be paramagnetic at all but the lowest temperatures.", "The ground state's band edges weren't searched for again with spin–orbit coupling, so its gap with that may be too wide."]}, "run_times": {"this_property": ["HSE06 single point with band energies, 2 runs (18 atoms, 8 k-points, bands at 3 k-points, spin-polarised): 4.7 to 7.2 min each on 32 vCPUs (Intel Xeon).", "PBEsol+U single point, 2 runs (18 atoms, 4 k-points, spin-polarised): 21 to 30 s each on 4 vCPUs (Intel Xeon).", "PBEsol+U search for the lowest filling of the orbitals (18 atoms, 4 k-points, spin-polarised, light settings): 27 s on 4 vCPUs (Intel Xeon).", "r²SCAN+rVV10 single point with independent-particle optics, 2 runs (18 atoms, 54 k-points, spin-polarised): 46 s (1 k-point for the optics, 59 empty bands) and 23 min (167 empty bands, k·p interpolation between the k-points) on 16 vCPUs.", "Together these used 13 vCPU-hours."]}}